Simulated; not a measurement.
{"formula": "CuBe2GaSe4", "space_group": "I-42m", "property": "thermal expansion", "method": {"name": "the quasi-harmonic approximation to first order (Grüneisen's relation), by finite displacements in r²SCAN", "program": "The DFT code for the forces and stresses, with our own scripts for the phonons and their sums", "known_error": "In our test of r²SCAN on 31 insulators without moments, mostly simple and all bonded in three dimensions, the mean coefficient near 300 K was typically 9% from the measured one, and nine in ten were within 20%, while the seven whose axes were compared, all uniaxial, were typically 1 × 10⁻⁶/K off along an axis and 4 at worst, which a crystal that expands more may exceed."}, "notes": ["The phonons are frozen waves at 3 special wavevectors, in supercells of up to 32 atoms, with the crystal pulled and pushed by up to 0.8%.", "The modes and the stiffness are kept as at 0 K, so above 300 K a real crystal's coefficient usually rises further than these do.", "The full quasi-harmonic approximation, which lets the crystal soften as it swells and here, as a simplification, takes each frequency as a straight line in the strain, tends to overshoot in insulators.", "The listed modes are at the volume of 0 K, and their Grüneisen parameters are for pressure from all sides. A single mode's is less sure than a group's, above all at a low frequency.", "Left out are defects, melting and other changes of phase, and any anharmonicity beyond the modes' shift with strain.", "A mean coefficient is over the directions, and at one temperature unless a range is named. The bulk moduli are Reuss's bound. Those at 0 and 300 K are the static lattice's at those temperatures' volumes, so they have only the softening that comes from swelling. The modes are grouped by frequency, and their Grüneisen parameters are weighted by heat capacity. Those, the thermal pressures and any compliances are at the volume of 0 K with zero-point motion, and the mean coefficient is the thermal pressure over three times the modulus there.", "Wavevectors q are in the reciprocal axes of the conventional cell.", "The remaining notes are on the crystal's structure and ground state.", "r²SCAN puts Cu's and Ag's filled d levels too high, so such a compound's gap is typically 0.6 to 1.1 eV too narrow, and can close."], "structure": {"cell": {"a": 5.37, "c": 10.769}, "sites": [["Cu", "2a", 0, 0, 0], ["Be", "4d", 0, 0.5, 0.25], ["Ga", "2b", 0, 0, 0.5], ["Se", "8i", 0.248, 0.248, 0.1355]], "relaxed_in": "r²SCAN", "starting_structure": "a calculated one, made by putting other elements into a structure from the Materials Project or the Crystallography Open Database and relaxing it with the learned potential PET-OMat"}, "values": {"mean_linear_expansion_at_300_K_1e-6_per_K": 8.7, "expansion_by_axis_at_300_K_1e-6_per_K": {"a": 8.6, "b": 8.6, "c": 8.9}, "thermal_pressure_by_axis_at_300_K_MPa_per_K": {"a": 1.9, "b": 1.9, "c": 2.0}, "compliances_at_0_K_per_TPa": {"S11 + S12": 9.08, "S13": -4.41, "S33": 13.1}, "mean_linear_expansion_by_temperature_1e-6_per_K": {"100 K": 3.6, "200 K": 7.2, "300 K": 8.7, "400 K": 9.4, "500 K": 9.7, "700 K": 10.1, "1000 K": 10.3, "1300 K": 10.3}, "mean_linear_expansion_from_300_to_1000_K_1e-6_per_K": 9.9, "fully_quasi_harmonic_expansion_at_300_K_1e-6_per_K": 9.0, "mean_gruneisen_parameter_at_300_K": 1.03, "mean_frequency_by_third_of_the_modes_cm-1": {"lowest": 94, "middle": 195, "highest": 404}, "gruneisen_parameter_by_third_of_the_modes": {"lowest": 0.2, "middle": 1.5, "highest": 1.6}, "part_of_mean_expansion_by_third_of_the_modes_1e-6_per_K": {"lowest": 0.5, "middle": 4.3, "highest": 3.8}, "thermal_pressure_at_300_K_MPa_per_K": 1.9, "zero_point_swelling_percent_of_volume": 0.67, "volume_at_300_K_Å3_per_atom": 19.63, "density_at_300_K_g_per_cm3": 4.94, "static_bulk_modulus_GPa": 75, "bulk_modulus_at_0_K_GPa": 74, "bulk_modulus_at_300_K_GPa": 72, "heat_capacity_at_constant_pressure_at_300_K_J_per_K_mol_atoms": 22.2, "specific_heat_at_300_K_J_per_g_K": 0.38, "calculated_wavevectors": [{"at": "q = (1/4, 1/4, 1/2)", "percent_of_zone": 50.0, "modes_as_cm-1_and_gruneisen_parameter": [[58, -0.1], [58, -0.1], [84, 0.0], [92, -0.1], [104, 0.6], [104, -0.3], [114, 0.6], [139, 0.4], [146, 0.8], [176, 1.22], [180, 1.36], [189, 1.55], [198, 1.86], [205, 1.99], [214, 1.57], [250, 1.39], [259, 1.44], [266, 1.38], [400, 2.01], [427, 2.02], [449, 1.69], [464, 1.62], [473, 1.57], [494, 1.24]]}, {"at": "q = (1/4, 1/4, 0)", "percent_of_zone": 25.0, "modes_as_cm-1_and_gruneisen_parameter": [[49, 0.0], [68, 0.5], [87, 0.4], [91, -0.1], [97, 0.9], [101, 0.6], [109, -0.3], [139, 0.5], [145, 0.4], [176, 1.22], [188, 1.47], [193, 1.75], [202, 1.74], [203, 1.82], [209, 1.44], [249, 1.4], [261, 1.44], [263, 1.46], [401, 2.0], [427, 2.02], [459, 1.67], [464, 1.61], [470, 1.36], [479, 1.51]]}, {"at": "q = (1/4, 1/4, 1)", "percent_of_zone": 25.0, "modes_as_cm-1_and_gruneisen_parameter": [[68, -0.2], [77, 0.3], [86, 0.3], [94, -0.1], [94, 0.2], [103, 0.1], [106, 0.3], [134, 0.2], [155, 1.0], [176, 1.3], [179, 1.16], [185, 1.57], [195, 2.01], [208, 2.03], [215, 1.64], [250, 1.38], [258, 1.42], [267, 1.34], [400, 2.02], [427, 2.02], [441, 1.8], [468, 1.58], [474, 1.56], [500, 1.17]]}]}, "ground_state": {"method": "r²SCAN", "program": "dft", "energy_above_hull_meV_per_atom": 26, "magnetic_order": "none"}, "notes_on_the_results": {"notes": ["As a check, a set that samples the zone more coarsely (3 special wavevectors, in supercells of up to 16 atoms) gives a mean coefficient of 8.7 × 10⁻⁶/K and a mean Grüneisen parameter of 1.02, both at 300 K. Along an axis the two sets' coefficients differ by up to 0.1 × 10⁻⁶/K. Both sets were chosen by the learned potentials PET-OMAD and PET-MAD, which give 8.5 and 8.8 × 10⁻⁶/K for the mean coefficient at 300 K, on structures that the potentials relaxed and DFT didn't.", "In the coarser set of wavevectors, the Grüneisen parameters of the groups of modes differ by up to 0.02, and their mean frequencies by up to 2%.", "Modes with a negative Grüneisen parameter cancel 2% of what the rest adds to the mean coefficient. In the coarser set that share is 4%.", "In DFT the crystal has no imaginary mode at the wavevectors that were calculated for these numbers, near the volume that zero-point motion gives it. It is stable throughout the zone in the learned potentials PET-OMAD, PET-MAD and PET-OMat, on structures that the potentials relaxed and DFT didn't.", "A separate calculation of its harmonic spectrum, by frozen waves, found no imaginary mode at its own wavevectors."]}, "run_times": {"this_property": ["The learned potential PET-OMAD, relaxation, and quasi-harmonic phonons in supercells (8-atom unit cell): 2.0 min on 4 vCPUs (AMD EPYC).", "The learned potential PET-MAD, relaxation, and quasi-harmonic phonons in supercells (8-atom unit cell): 2.5 min on 4 vCPUs (AMD EPYC).", "The learned potential PET-OMat, relaxation, and quasi-harmonic phonons in supercells (8-atom unit cell): 3.5 min on 4 vCPUs (AMD EPYC).", "r²SCAN single point, 14 runs (8 atoms, 147 k-points): 13 to 16 s each on 4 vCPUs (Intel Xeon), summing to 3.3 min.", "r²SCAN single point, 208 runs: from 7 s (16 atoms, 64 k-points) to 71 s (32 atoms, 36 k-points) on 16 vCPUs, summing to 76 min.", "Together these used 21 vCPU-hours."]}}